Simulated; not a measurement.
{"film": "amorphous In–Ga–Zn oxide (In:Ga:Zn = 5:1:3)", "defect": "an oxygen vacancy", "method": "Plane-wave PAW DFT in VASP 6.6.1, with the potentials In_d, Ga_d_GW, Zn, O and H, at 450 eV, in a periodic amorphous cell of about 72 metal atoms, made self-consistent at the one k-point (¼, ¼, ¼). Each run begins with a rough one in PBEsol, which in a charged cell gives a BRMIX warning, as it starts from neutral atoms. Every run is a single point at a structure that r²SCAN relaxed in our DFT code, in a cell that a learned potential had quenched. A defect's structure is a minimum from a search about one site. It needn't be the lowest there, nor its charge the stable one. The cell has one defect for about 100 O, and a uniform background cancels any charge. Its O are matched to the perfect film's by the least movement, which also names any vacant site, and a distance from the defect is from the nearest of that site and its H. r²SCAN and LAK are meta-GGAs, and HSE06 is a screened hybrid. A quadrupole coupling, as NMR sees it, is C_Q = eQV_zz/h, where V_zz is the largest principal value in size of the electric field gradient at the nucleus, with the atoms at rest and no spin. η is that tensor's asymmetry, from 0 to 1, and near 1 the sign of C_Q means little. Q is 2.85783 for ²H, −25.58 for ¹⁷O, 772 for ¹¹⁵In, 107 for ⁷¹Ga and 122 for ⁶⁷Zn, in mb (Pyykkö, Mol. Phys. 116, 1328, 2018), the last good to 8%. The cores are frozen, so their polarisation is left out. The atoms described are any H, any hydroxyl's O, the nearest metal to any H on metal and, where electrons are trapped, the nearby metal or pair of metals whose spheres gain most s electrons in r²SCAN. Beside an H, those must also match the metals that hold the electrons in our DFT code. If that leaves no O or no metal, the most changed one is added, which is that within 4 Å whose 1s level the defect moves most, up or down. In, Ga and Zn count as bonded to O within 2.65, 2.35 and 2.5 Å, and to H within 2.45, 2.2 and 2.25, and H to O within 1.3.", "film's_making": "The film is modelled by 6 cubic, periodic and stoichiometric cells of 168 atoms, with no surface and no hydrogen of their own. A learned potential cooled each from a melt, at 10 K/ps from 1,900 to 700 K, at no pressure. 2 more of this film's cells were dropped for beginning to crystallise. r²SCAN relaxed the cells to zero pressure, though a cube keeps a shear stress of about 1 GPa, and aged them: it put a vacancy (neutral, and +2) or a proton at each O, or a hydride beside each metal atom, relaxed, undid that and relaxed again, and kept any form that was over 0.04 eV lower with no O–O or metal–metal bond. A wider search can still find lower ones. A sputtered or ALD film isn't made so, and its structure may differ.", "known_errors": "Against PySCF's r²SCAN with all electrons in 11 small molecules, the gradients at In, Ga and Zn were on average 10 to 12% too small with the usual potentials, and 2 to 4% with semicore ones, which free the next s and p shells. With either they were about 4% too small at O, and 3% too large at H. In four cells of amorphous InGaZnO₄, semicore potentials raised In's by 10%, Ga's by 9% and Zn's by 4%. No value here is corrected for that. In five defects' cells with the usual potentials, a cutoff of 600 eV or four k-points moved an element's in r²SCAN by under 1% on average. No larger cell was tried, and no second code has repeated a film.", "lab_check": "Against seven measured couplings of Zn, Ga and O in crystalline oxides and hydroxides, r²SCAN's median miss was 20%, which misses our bar of 15%, LAK's 20% and HSE06's 18%. r²SCAN's were 20 to 26% too small at three Ga, 43% at the one Zn, and up to 17% too large at three O. With semicore potentials, which we tried afterwards, its median miss was 18%. We found none at In or H, or in a film.", "series": "Quadrupole couplings: oxygen vacancies in amorphous In–Ga–Zn oxide (In:Ga:Zn = 5:1:3)", "cell": {"name": "cell 6, site 122", "atoms_with_no_defect": "In40 Ga8 Zn24 O96", "side_Å": 12.89, "film's_density_g/cm³": 6.31}, "charge": "+2", "metals_about_the_vacant_site_in_the_perfect_film": "In2Zn2", "atoms_within_4_Å_of_the_defect_or_described_below,_by_their_numbers_in_this_cell,_xyz_in_Å": "the vacant site: 0.00 0.00 0.00; In 31: -0.54 -1.27 -1.53; O 126: -2.12 0.16 -0.52; Zn 60: 0.03 2.10 0.77; O 97: 1.60 1.15 1.44; O 160: 1.68 -1.31 -1.33; In 32: 2.49 -0.47 0.34; Zn 52: -2.37 0.44 1.33; O 100: -0.56 -2.82 0.07; O 151: -0.43 0.62 -2.79; O 88: -0.56 2.80 -0.95; O 131: -1.28 1.79 2.20; O 125: -1.86 -1.06 2.49; In 16: -2.19 1.76 -1.90; Zn 49: -0.97 -2.67 1.97; In 3: 0.95 2.37 -2.56; O 144: 2.53 -1.61 2.02; O 116: -2.54 -2.08 -2.01; Zn 59: -1.14 0.44 3.79", "nuclei": [{"nucleus": "¹⁷O of atom 160", "is": "the most changed O within 4 Å", "neighbours_(and_how_many_O_each_metal_has)": "Zn at 2.02 Å (4 O), In at 2.04 Å (4 O), Zn at 2.13 Å (4 O), In at 2.23 Å (6 O)", "from_the_defect_Å": 2.51, "in_the_perfect_film": "Zn at 1.97 Å (4 O), Zn at 1.99 Å (4 O), In at 2.07 Å (5 O), In at 2.20 Å (6 O)", "moved_from_there_Å": 0.31, "in_the_perfect_film_in_r²SCAN": {"C_Q_MHz": 2.18, "η": 0.81}, "C_Q_MHz": {"r²SCAN": 3.63, "LAK": 3.37, "HSE06": 3.85}, "η": {"r²SCAN": 0.36, "LAK": 0.39, "HSE06": 0.34}}, {"nucleus": "⁶⁷Zn of atom 60", "is": "the most changed metal within 4 Å", "neighbours": "O at 1.95, 1.95, 1.97 and 2.09 Å; nearest metal In at 2.85 Å", "from_the_defect_Å": 2.23, "in_the_perfect_film": "O at 2.00, 2.03, 2.03, 2.10 and 2.17 Å; nearest metal Zn at 2.63 Å", "moved_from_there_Å": 0.15, "in_the_perfect_film_in_r²SCAN": {"C_Q_MHz": -11.3, "η": 0.81}, "C_Q_MHz": {"r²SCAN": 21.5, "LAK": 21.9, "HSE06": 21.8}, "η": {"r²SCAN": 0.7, "LAK": 0.7, "HSE06": 0.74}}], "other_atoms_within_4_Å": {"columns": "the atom (and its neighbours), its distance from the defect in Å, C_Q in MHz in the perfect film in r²SCAN, the same here in r²SCAN, LAK and HSE06, and η here in r²SCAN", "rows": ["In 31 (6 O) 2.06 -241 -81 -79 -85 0.73", "O 126 (In3Zn, was In2Zn2) 2.19 -1.91 2.20 2.17 2.22 0.40", "O 97 (In3Zn) 2.44 4.60 4.40 4.09 4.61 0.51", "In 32 (4 O, was 5 O) 2.56 -178 273 268 287 0.62", "Zn 52 (4 O) 2.76 -19.6 17.5 17.7 17.8 0.94", "O 100 (In2Zn2) 2.87 2.65 2.38 2.22 2.51 0.91", "O 151 (In3Zn) 2.89 2.97 -2.77 -2.57 -2.96 0.46", "O 88 (In3Zn) 3.01 -1.33 1.37 1.31 1.39 0.16", "O 131 (InZn3) 3.11 3.79 2.44 2.32 2.57 0.79", "O 125 (InZn3) 3.28 0.76 2.29 2.12 2.45 0.41", "In 16 (6 O) 3.39 -198 -184 -183 -194 0.72", "Zn 49 (4 O) 3.45 25.8 30.5 31.2 31.1 0.21", "In 3 (5 O) 3.61 106 124 122 133 0.42", "O 144 (In3) 3.62 5.91 5.72 5.22 6.09 0.25", "O 116 (In3Zn) 3.84 -2.33 -2.26 -2.11 -2.39 0.64", "Zn 59 (5 O) 3.98 11.1 -12.6 12.9 12.9 0.98"]}, "run_times": ["r²SCAN ground state, with core levels and field gradients, in VASP, 2 runs (167 to 168 atoms): 622 to 766 s each on 16 vCPUs (AMD EPYC, Intel Xeon).", "LAK ground state, with core levels and field gradients, in VASP (167 atoms): 808 s on 16 vCPUs (AMD EPYC).", "HSE06 ground state, with core levels and field gradients, in VASP (167 atoms): 3,438 s on 16 vCPUs (AMD EPYC)."]}